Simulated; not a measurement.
{"formula": "ZrMn6Al6", "space_group": "Imm2", "property": "Bader charges", "method": {"name": "r²SCAN, with Bader's analysis of the density", "program": "our DFT code", "known_error": "In our tests on over 100 crystals, our DFT code's and VASP's mean charges of an element differed by 0.01 e in the median, and by about 0.3 e at most, in perchlorates, where our DFT code's match a calculation with all the electrons."}, "notes": ["Sites are numbered by element in the order of the structure's list, and are given only where an element's atoms differ by 0.05 e or more.", "A Bader charge is not an oxidation state: in a salt it's usually smaller, and in an alloy it also counts how the atoms share the space.", "Our own script averages the atoms' charges, and gives any maximum of the density on a bond between two like atoms of a non-metal or metalloid to those atoms.", "Electrons between the atoms, as in an electride, count as an atom's unless the density has a maximum there.", "The remaining notes are on the crystal's structure and ground state.", "r²SCAN can give a metal moments that are too large, or that the real one lacks, and can choose the wrong order.", "r²SCAN's large moments on Mn made several metals' volumes over 5% too large in our tests."], "structure": {"cell": {"a": 8.643, "b": 8.857, "c": 5.069}, "sites": [["Zr", "2a", 0, 0, 0], ["Mn", "4c", 0.2371, 0, 0.4984], ["Mn", "8e", 0.2487, 0.2541, 0.7658], ["Al", "4c", 0.3412, 0, 0.9822], ["Al", "4d", 0, 0.1834, 0.5147], ["Al", "4d", 0, 0.348, 0.0299]], "relaxed_in": "r²SCAN", "starting_structure": "a calculated one from the Materials Project"}, "values": {"mean_charges_e": {"Zr": 1.42, "Mn": -0.68, "Al": 0.45}, "charges_of_unlike_sites_e": {"Mn1": -0.58, "Mn2": -0.73, "Al1": 0.47, "Al2": 0.38, "Al3": 0.49}, "mean_basin_volumes_Å3": {"Zr": 15.8, "Mn": 16.3, "Al": 13.4}}, "ground_state": {"method": "r²SCAN", "program": "our DFT code", "energy_above_hull_meV_per_atom": 56, "magnetic_order": "antiferromagnetic"}, "notes_on_the_results": {"notes": ["The remaining notes are on the crystal's structure and ground state.", "The crystal's relaxation began in space group Immm with 13 atoms in the primitive cell, and didn't keep that symmetry."]}, "run_times": {"this_property": ["Our DFT code, r²SCAN single point with Bader charges (26 atoms, 224 k-points, spin-polarised): 3.5 min on 16 vCPUs (AMD EPYC)."]}}